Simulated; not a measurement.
{"formula": "LaPdSb2", "space_group": "P4/nmm", "property": "orbital make-up of the electronic states", "method": {"name": "r²SCAN+rVV10, with Löwdin's projections of the states", "program": "our DFT code", "known_error": "In our tests on 61 crystals, our DFT code and VASP agreed within 0.05 eV on a centre and 1 point on a share nine times in ten, but another choice of orbitals often changes a share by 10 to 60% of itself, and typically moves a centre by 0.1 eV, or by 0.3 for an early metal's d and 0.7 for a metal's p."}, "notes": ["Our DFT code projects the states on free atoms' orbitals, made orthogonal by Löwdin's method, and our own script averages over energy, so counts and shares are approximate.", "A shell's centre is the mean energy of the middle 80% of its filled states, over all its element's atoms, and its marks are the means around their 10% and 90% points. Its count includes its share of the bonds, so a formally empty shell has one too.", "Energies are from the Fermi level, and states are counted down to −12 eV, or −17 for La 5d, Sb 5s and Sb 5p. A shell may have gaps between its marks, so its centre is a mean and needn't be a level. Weight in a distant band can pull a mark far out, and the centre too.", "Densities of states are of both spins, and are converged to about 5%, except beside narrow peaks and in dips. Those at the Fermi level are averaged over about 0.1 eV, so beside a steep edge they take in its tail.", "The rest of the states lies in shells that aren't named, such as most elements' outer s, or in no orbital, as between the atoms. Most metals' empty p shells aren't projected on, so their neighbours' counts and shares take in part of that weight.", "The d shell of La is wide enough to take in part of the neighbours' states, so its weight in the filled states and at the Fermi level can be too high.", "The f shell of La is empty in the free atom, so its count is mixed in from other states, and its weight in the filled states and at the Fermi level depends much on the projection.", "These states are calculated without spin–orbit coupling, which would split Sb 5p."], "values": {"filled_shells": {"La 5d": {"electrons_per_atom": 2.2, "centre_eV": -2.49, "lower_mark_eV": null, "upper_mark_eV": -0.4}, "La 4f": {"electrons_per_atom": 0.2, "centre_eV": -1.7, "lower_mark_eV": -5.1, "upper_mark_eV": -0.1}, "Pd 4d": {"electrons_per_atom": 9.3, "centre_eV": -3.21, "lower_mark_eV": -4.6, "upper_mark_eV": -1.4}, "Sb 5s": {"electrons_per_atom": 1.6, "centre_eV": -9.36, "lower_mark_eV": -10.5, "upper_mark_eV": -5.0}, "Sb 5p": {"electrons_per_atom": 3.4, "centre_eV": -2.74, "lower_mark_eV": -5.1, "upper_mark_eV": -0.7}}, "states_at_the_fermi_level_per_eV_per_atom": 0.68, "mean_states_per_eV_per_atom_in_ranges_from_the_fermi_level": {"−1.5 to 0 eV": 0.65, "−0.3 to 0 eV": 0.68, "0 to 0.3 eV": 0.51, "0 to 1.5 eV": 0.33}, "shares_at_the_fermi_level_percent": {"Sb 5p": 44, "La 5d": 25, "Pd 4d": 21, "La 4f": 5, "Sb 5s": 2, "the rest": 4}, "states_at_the_fermi_level_per_eV_per_atom_of_its_element": {"La 5d": 0.68, "La 4f": 0.13, "Pd 4d": 0.58, "Sb 5s": 0.027, "Sb 5p": 0.59}}, "structure": {"origin_choice": 2, "cell": {"a": 4.502, "c": 10.105}, "sites": [["La", "2c", 0.25, 0.25, 0.2492], ["Pd", "2a", 0.75, 0.25, 0], ["Sb", "2b", 0.75, 0.25, 0.5], ["Sb", "2c", 0.25, 0.25, 0.8557]], "relaxed_in": "r²SCAN+rVV10", "starting_structure": "a calculated one from the Materials Project"}, "ground_state": {"method": "r²SCAN+rVV10", "program": "our DFT code", "energy_above_hull_meV_per_atom": 10, "magnetic_order": "none"}, "notes_on_the_results": {"notes": ["Part of La 5d lies far down, among the s bands, which pull its lower mark down to −7.9 eV, so that isn't given as a value.", "Within 1.5 eV of the Fermi level the density of states, per eV and atom and averaged over about 0.1 eV, is highest (0.80) at −1.05 eV. Within 1.5 eV of the Fermi level it is lowest (0.19) at +1.00 eV."]}, "run_times": {"this_property": ["Our DFT code, r²SCAN+rVV10 single point with density of states (8 atoms, 256 k-points, 1,575-point k-mesh for the density of states): 14 s on 16 vCPUs (AMD EPYC)."]}}